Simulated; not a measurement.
{"material": "amorphous Ge₂In₂O₇ on GaN", "family": "amorphous insulators on GaN and silicon carbide", "design": {"channel": "GaN", "host": "In", "guest": "Ge", "share": 0.5, "nitrogen": 0}, "what": "one periodic stack of amorphous Ge₂In₂O₇ and GaN(0001), with two interfaces", "formula": "Ga120In22Ge22H18N120O86", "method": "Quenched from the melt with the learned potential PET-MAD, and partly relaxed in r²SCAN with the channel's inner planes held. The barriers use this stack's line-up, HSE06 edges for the channel, and dielectric-dependent PBE0 edges for the vibrating glass. The channel is two mirrored halves, whose backs are capped with hydrogen and face each other across a gap.", "check_against_measurements": {"summary": "Barriers for holes were compared with 18 photoemission values from three groups, mostly of simple oxides on GaN. A change of insulator within one group's values was 0.63 eV off, against 1.03 eV for predicting no change, but among the metal oxides alone it was hardly better than predicting no change. Barriers for electrons failed the same check (1.6 eV off, no better than no change), and oxynitrides, the interface's own dipole and the other properties are unchecked.", "properties": {"barrier for holes": {"bar": "missed, with an error in a change of 0.63 eV, where 0.5 was allowed and predicting no change gives 1.03", "least_change_taken_as_resolved": "0.65 eV"}}, "failed": {"barrier for electrons": "an error in a change of 1.63 eV, against a bar of 0.50 and 1.60 for predicting no change"}}, "known_limit": "Against 12 measured cases on GaN and SiC, ten of this method's conduction edges were within about 0.8 eV, as often high as low. MgO's was about 3 eV too low, and that of an oxide of Al and Ti 1.5 eV too high. So a change in the barrier for electrons between insulators was no better than predicting none.", "caveats": ["By our own rule, a cell is partly crystallised if its cations' strongest Bragg peak is over half a perfect crystal's. Glassy ones have 0.15 to 0.4 of it, and some lie between.", "The hybrid's gaps of these glasses can miss those of real films by about 2 eV either way. Silica's is 9.9 eV against a measured 8.9 (Afanas'ev and Stesmans, 2000), and MgO's barriers on GaN are 2.3 eV for holes and 0.1 for electrons, against a measured 1.2 and 2.8 (Supardan and colleagues, 2019)."], "quench_ps": 13.8, "partly_crystallised": false, "strongest_bragg_peak_of_the_cations": 0.198, "barriers_ev": {"electrons": -0.297, "holes": 1.108}, "r2scan_gap_at_one_k_point_ev": 2.043, "largest_force_left_ev_angstrom": 0.145, "structure_from_learned_potential": {"lattice_angstrom": [[9.567, 5.524, 0.0], [-9.567, 5.524, 0.0], [0.0, 0.0, 47.653]], "sites_fractional": [["Ga", 0.0016, 0.4988, 0.5897], ["Ga", 0.1664, 0.833, 0.5878], ["Ga", 0.9971, 0.9968, 0.5882], ["Ga", 0.163, 0.3258, 0.5886], ["Ga", 0.3356, 0.6697, 0.5884], ["Ga", 0.3318, 0.1636, 0.5879], ["Ga", 0.4989, 0.4946, 0.5913], ["Ga", 0.666, 0.8302, 0.5864], ["Ga", 0.4968, 0.9951, 0.5886], ["Ga", 0.6665, 0.3305, 0.5894], ["Ga", 0.8329, 0.6641, 0.5892], ["Ga", 0.8355, 0.1634, 0.5887], ["N", 0.166, 0.6653, 0.5753], ["N", 0.3328, 0.9988, 0.5746], ["N", 0.1641, 0.1621, 0.5748], ["N", 0.3317, 0.4974, 0.577], ["N", 0.4995, 0.8326, 0.5742], ["N", 0.5003, 0.3309, 0.5754], ["N", 0.6636, 0.6591, 0.5757], ["N", 0.8332, 0.9978, 0.5745], ["N", 0.6666, 0.1621, 0.5762], ["N", 0.834, 0.4973, 0.576], ["N", 0.9983, 0.8317, 0.5747], ["N", 0.001, 0.3321, 0.5752], ["Ga", 0.1662, 0.6662, 0.5345], ["Ga", 0.3333, 1.0, 0.5341], ["Ga", 0.1663, 0.166, 0.5341], ["Ga", 0.3337, 0.4997, 0.5352], ["Ga", 0.4996, 0.8335, 0.5338], ["Ga", 0.5005, 0.3336, 0.5348], ["Ga", 0.666, 0.6645, 0.5347], ["Ga", 0.8337, 0.0002, 0.534], ["Ga", 0.6666, 0.166, 0.5349], ["Ga", 0.8336, 0.4996, 0.5349], ["Ga", 0.9996, 0.8331, 0.5342], ["Ga", 0.0003, 0.3335, 0.5345], ["N", 0.0, 0.5, 0.5209], ["N", 0.1667, 0.8333, 0.5209], ["N", 0.0, 0.0, 0.5209], ["N", 0.1667, 0.3333, 0.5209], ["N", 0.3333, 0.6667, 0.5209], ["N", 0.3333, 0.1667, 0.5209], ["N", 0.5, 0.5, 0.5209], ["N", 0.6667, 0.8333, 0.5209], ["N", 0.5, 0.0, 0.5209], ["N", 0.6667, 0.3333, 0.5209], ["N", 0.8333, 0.6667, 0.5209], ["N", 0.8333, 0.1667, 0.5209], ["Ga", 0.0, 0.5, 0.4798], ["Ga", 0.1667, 0.8333, 0.4798], ["Ga", 0.0, 0.0, 0.4798], ["Ga", 0.1667, 0.3333, 0.4798], ["Ga", 0.3333, 0.6667, 0.4798], ["Ga", 0.3333, 0.1667, 0.4798], ["Ga", 0.5, 0.5, 0.4798], ["Ga", 0.6667, 0.8333, 0.4798], ["Ga", 0.5, 0.0, 0.4798], ["Ga", 0.6667, 0.3333, 0.4798], ["Ga", 0.8333, 0.6667, 0.4798], ["Ga", 0.8333, 0.1667, 0.4798], ["N", 0.1667, 0.6667, 0.4664], ["N", 0.3333, 1.0, 0.4664], ["N", 0.1667, 0.1667, 0.4664], ["N", 0.3333, 0.5, 0.4664], ["N", 0.5, 0.8333, 0.4664], ["N", 0.5, 0.3333, 0.4664], ["N", 0.6667, 0.6667, 0.4664], ["N", 0.8333, 1.0, 0.4664], ["N", 0.6667, 0.1667, 0.4664], ["N", 0.8333, 0.5, 0.4664], ["N", 0.0, 0.8333, 0.4664], ["N", 1.0, 0.3333, 0.4664], ["Ga", 0.1667, 0.6667, 0.4253], ["Ga", 0.3333, 1.0, 0.4253], ["Ga", 0.1667, 0.1667, 0.4253], ["Ga", 0.3333, 0.5, 0.4253], ["Ga", 0.5, 0.8333, 0.4253], ["Ga", 0.5, 0.3333, 0.4253], ["Ga", 0.6667, 0.6667, 0.4253], ["Ga", 0.8333, 1.0, 0.4253], ["Ga", 0.6667, 0.1667, 0.4253], ["Ga", 0.8333, 0.5, 0.4253], ["Ga", 0.0, 0.8333, 0.4253], ["Ga", 1.0, 0.3333, 0.4253], ["N", 0.0, 0.5, 0.4119], ["N", 0.1667, 0.8333, 0.4119], ["N", 0.0, 0.0, 0.4119], ["N", 0.1667, 0.3333, 0.4119], ["N", 0.3333, 0.6667, 0.4119], ["N", 0.3333, 0.1667, 0.4119], ["N", 0.5, 0.5, 0.4119], ["N", 0.6667, 0.8333, 0.4119], ["N", 0.5, 0.0, 0.4119], ["N", 0.6667, 0.3333, 0.4119], ["N", 0.8333, 0.6667, 0.4119], ["N", 0.8333, 0.1667, 0.4119], ["Ga", 0.0, 0.5, 0.3708], ["Ga", 0.1667, 0.8333, 0.3708], ["Ga", 0.0, 0.0, 0.3708], ["Ga", 0.1667, 0.3333, 0.3708], ["Ga", 0.3333, 0.6667, 0.3708], ["Ga", 0.3333, 0.1667, 0.3708], ["Ga", 0.5, 0.5, 0.3708], ["Ga", 0.6667, 0.8333, 0.3708], ["Ga", 0.5, 0.0, 0.3708], ["Ga", 0.6667, 0.3333, 0.3708], ["Ga", 0.8333, 0.6667, 0.3708], ["Ga", 0.8333, 0.1667, 0.3708], ["N", 0.1667, 0.6667, 0.3573], ["N", 0.3333, 1.0, 0.3573], ["N", 0.1667, 0.1667, 0.3573], ["N", 0.3333, 0.5, 0.3573], ["N", 0.5, 0.8333, 0.3573], ["N", 0.5, 0.3333, 0.3573], ["N", 0.6667, 0.6667, 0.3573], ["N", 0.8333, 1.0, 0.3573], ["N", 0.6667, 0.1667, 0.3573], ["N", 0.8333, 0.5, 0.3573], ["N", 0.0, 0.8333, 0.3573], ["N", 1.0, 0.3333, 0.3573], ["H", 0.3333, 1.0, 0.3359], ["H", 0.1667, 0.1667, 0.3359], ["H", 0.3333, 0.5, 0.3359], ["H", 0.5, 0.8333, 0.3359], ["H", 0.6667, 0.6667, 0.3359], ["H", 0.6667, 0.1667, 0.3359], ["H", 0.8333, 0.5, 0.3359], ["H", 0.0, 0.8333, 0.3359], ["H", 1.0, 0.3333, 0.3359], ["Ga", 0.0018, 0.5079, 0.9995], ["Ga", 0.1684, 0.8344, 0.9999], ["Ga", 0.0029, 0.0035, 0.0007], ["Ga", 0.1641, 0.3338, 0.0021], ["Ga", 0.3332, 0.6664, 0.0017], ["Ga", 0.3378, 0.1714, 0.0008], ["Ga", 0.4996, 0.4988, 0.0008], ["Ga", 0.6695, 0.834, 0.0014], ["Ga", 0.4992, 0.0031, 0.9993], ["Ga", 0.6686, 0.3366, 0.9983], ["Ga", 0.8378, 0.6736, 0.998], ["Ga", 0.8396, 0.1723, 0.0005], ["N", 0.1703, 0.67, 0.014], ["N", 0.3341, 0.0018, 0.0138], ["N", 0.1679, 0.1684, 0.0137], ["N", 0.3337, 0.5002, 0.0142], ["N", 0.502, 0.8354, 0.0127], ["N", 0.5045, 0.3367, 0.014], ["N", 0.6679, 0.6663, 0.0129], ["N", 0.8346, 0.0021, 0.0137], ["N", 0.6686, 0.1683, 0.0123], ["N", 0.8324, 0.5054, 0.0129], ["N", 0.0024, 0.837, 0.0135], ["N", 0.0025, 0.3414, 0.0146], ["Ga", 0.1665, 0.6668, 0.0546], ["Ga", 0.3333, 0.9999, 0.0543], ["Ga", 0.167, 0.1665, 0.0547], ["Ga", 0.3336, 0.4999, 0.0549], ["Ga", 0.5004, 0.8341, 0.0543], ["Ga", 0.5013, 0.3337, 0.0545], ["Ga", 0.6675, 0.6661, 0.0542], ["Ga", 0.8338, 0.0007, 0.0546], ["Ga", 0.6669, 0.1672, 0.0537], ["Ga", 0.8328, 0.5007, 0.0537], ["Ga", 0.0002, 0.8333, 0.0543], ["Ga", 0.0003, 0.335, 0.0549], ["N", 0.0, 0.5, 0.0679], ["N", 0.1667, 0.8333, 0.0679], ["N", 0.0, 0.0, 0.0679], ["N", 0.1667, 0.3333, 0.0679], ["N", 0.3333, 0.6667, 0.0679], ["N", 0.3333, 0.1667, 0.0679], ["N", 0.5, 0.5, 0.0679], ["N", 0.6667, 0.8333, 0.0679], ["N", 0.5, 0.0, 0.0679], ["N", 0.6667, 0.3333, 0.0679], ["N", 0.8333, 0.6667, 0.0679], ["N", 0.8333, 0.1667, 0.0679], ["Ga", 0.0, 0.5, 0.109], ["Ga", 0.1667, 0.8333, 0.109], ["Ga", 0.0, 0.0, 0.109], ["Ga", 0.1667, 0.3333, 0.109], ["Ga", 0.3333, 0.6667, 0.109], ["Ga", 0.3333, 0.1667, 0.109], ["Ga", 0.5, 0.5, 0.109], ["Ga", 0.6667, 0.8333, 0.109], ["Ga", 0.5, 0.0, 0.109], ["Ga", 0.6667, 0.3333, 0.109], ["Ga", 0.8333, 0.6667, 0.109], ["Ga", 0.8333, 0.1667, 0.109], ["N", 0.1667, 0.6667, 0.1224], ["N", 0.3333, 1.0, 0.1224], ["N", 0.1667, 0.1667, 0.1224], ["N", 0.3333, 0.5, 0.1224], ["N", 0.5, 0.8333, 0.1224], ["N", 0.5, 0.3333, 0.1224], ["N", 0.6667, 0.6667, 0.1224], ["N", 0.8333, 1.0, 0.1224], ["N", 0.6667, 0.1667, 0.1224], ["N", 0.8333, 0.5, 0.1224], ["N", 0.0, 0.8333, 0.1224], ["N", 1.0, 0.3333, 0.1224], ["Ga", 0.1667, 0.6667, 0.1635], ["Ga", 0.3333, 1.0, 0.1635], ["Ga", 0.1667, 0.1667, 0.1635], ["Ga", 0.3333, 0.5, 0.1635], ["Ga", 0.5, 0.8333, 0.1635], ["Ga", 0.5, 0.3333, 0.1635], ["Ga", 0.6667, 0.6667, 0.1635], ["Ga", 0.8333, 1.0, 0.1635], ["Ga", 0.6667, 0.1667, 0.1635], ["Ga", 0.8333, 0.5, 0.1635], ["Ga", 0.0, 0.8333, 0.1635], ["Ga", 1.0, 0.3333, 0.1635], ["N", 0.0, 0.5, 0.1769], ["N", 0.1667, 0.8333, 0.1769], ["N", 0.0, 0.0, 0.1769], ["N", 0.1667, 0.3333, 0.1769], ["N", 0.3333, 0.6667, 0.1769], ["N", 0.3333, 0.1667, 0.1769], ["N", 0.5, 0.5, 0.1769], ["N", 0.6667, 0.8333, 0.1769], ["N", 0.5, 0.0, 0.1769], ["N", 0.6667, 0.3333, 0.1769], ["N", 0.8333, 0.6667, 0.1769], ["N", 0.8333, 0.1667, 0.1769], ["Ga", 0.0, 0.5, 0.218], ["Ga", 0.1667, 0.8333, 0.218], ["Ga", 0.0, 0.0, 0.218], ["Ga", 0.1667, 0.3333, 0.218], ["Ga", 0.3333, 0.6667, 0.218], ["Ga", 0.3333, 0.1667, 0.218], ["Ga", 0.5, 0.5, 0.218], ["Ga", 0.6667, 0.8333, 0.218], ["Ga", 0.5, 0.0, 0.218], ["Ga", 0.6667, 0.3333, 0.218], ["Ga", 0.8333, 0.6667, 0.218], ["Ga", 0.8333, 0.1667, 0.218], ["N", 0.1667, 0.6667, 0.2314], ["N", 0.3333, 1.0, 0.2314], ["N", 0.1667, 0.1667, 0.2314], ["N", 0.3333, 0.5, 0.2314], ["N", 0.5, 0.8333, 0.2314], ["N", 0.5, 0.3333, 0.2314], ["N", 0.6667, 0.6667, 0.2314], ["N", 0.8333, 1.0, 0.2314], ["N", 0.6667, 0.1667, 0.2314], ["N", 0.8333, 0.5, 0.2314], ["N", 0.0, 0.8333, 0.2314], ["N", 1.0, 0.3333, 0.2314], ["H", 0.3333, 1.0, 0.2528], ["H", 0.1667, 0.1667, 0.2528], ["H", 0.3333, 0.5, 0.2528], ["H", 0.5, 0.8333, 0.2528], ["H", 0.6667, 0.6667, 0.2528], ["H", 0.6667, 0.1667, 0.2528], ["H", 0.8333, 0.5, 0.2528], ["H", 0.0, 0.8333, 0.2528], ["H", 1.0, 0.3333, 0.2528], ["O", 0.8635, 0.17, 0.6269], ["O", 0.8589, 0.8218, 0.9098], ["O", 0.3266, 0.1698, 0.6266], ["Ge", 0.0033, 0.8314, 0.6394], ["O", 0.8286, 0.0288, 0.9267], ["O", 0.8778, 0.3832, 0.7489], ["O", 0.1343, 0.1391, 0.8042], ["O", 0.646, 0.4466, 0.6947], ["In", 0.1865, 0.5107, 0.8203], ["O", 0.1943, 0.01, 0.7175], ["O", 0.5003, 0.4971, 0.8629], ["O", 0.035, 0.9713, 0.8644], ["Ge", 0.864, 0.3526, 0.7854], ["O", 0.1196, 0.1614, 0.9127], ["In", 0.1216, 0.6599, 0.708], ["In", 0.7699, 0.0634, 0.8254], ["O", 0.6724, 0.1999, 0.6767], ["O", 0.3466, 0.6466, 0.9618], ["O", 0.0197, 0.5174, 0.798], ["O", 0.8021, 0.8957, 0.8284], ["O", 0.5884, 0.8776, 0.7263], ["O", 0.468, 0.4775, 0.9618], ["O", 0.0839, 0.1168, 0.6761], ["O", 0.3821, 0.1649, 0.9073], ["O", 0.2371, 0.8837, 0.8], ["In", 0.9731, 0.3267, 0.7162], ["O", 0.857, 0.682, 0.6274], ["Ge", 0.0458, 0.971, 0.697], ["O", 0.5354, 0.0127, 0.8288], ["O", 0.3706, 0.2692, 0.7643], ["O", 0.861, 0.7326, 0.9599], ["Ge", 0.8008, 0.7989, 0.7989], ["O", 0.4757, 0.979, 0.9606], ["O", 0.292, 0.0403, 0.8564], ["O", 0.3328, 0.6878, 0.6269], ["O", 0.1979, 0.388, 0.7675], ["O", 0.461, 0.9831, 0.627], ["In", 0.4758, 0.3113, 0.7232], ["Ge", 0.7249, 0.0526, 0.9004], ["O", 0.9682, 0.8113, 0.8014], ["Ge", 0.6621, 0.5324, 0.8769], ["O", 0.7103, 0.4161, 0.8617], ["O", 0.2259, 0.6947, 0.6713], ["Ge", 0.302, 0.5006, 0.7403], ["O", 0.3663, 0.6561, 0.7595], ["In", 0.5116, 0.3366, 0.9348], ["O", 0.6692, 0.3193, 0.6277], ["In", 0.1653, 0.3514, 0.8886], ["O", 0.1574, 0.8441, 0.6263], ["Ge", 0.8363, 0.8711, 0.9433], ["O", 0.8898, 0.2126, 0.9637], ["O", 0.3299, 0.7175, 0.8243], ["In", 0.5283, 0.5263, 0.678], ["O", 0.4906, 0.1235, 0.7225], ["Ge", 0.2115, 0.0695, 0.887], ["O", 0.0017, 0.6812, 0.7392], ["O", 0.7381, 0.215, 0.9057], ["In", 0.6574, 0.0437, 0.7003], ["Ge", 0.0042, 0.1794, 0.9386], ["O", 0.3533, 0.9705, 0.6739], ["O", 0.1579, 0.9107, 0.9095], ["In", 0.5755, 0.4225, 0.7885], ["O", 0.3317, 0.5008, 0.9124], ["Ge", 0.2004, 0.2292, 0.7735], ["In", 0.0093, 0.7097, 0.932], ["In", 0.5956, 0.2233, 0.8384], ["O", 0.796, 0.0012, 0.8722], ["Ge", 0.3216, 0.4826, 0.9478], ["O", 0.0751, 0.1374, 0.7466], ["O", 0.644, 0.4308, 0.7499], ["In", 0.4966, 0.1715, 0.6521], ["Ge", 0.3768, 0.3615, 0.8424], ["O", 0.0084, 0.3176, 0.9172], ["Ge", 0.4495, 0.8273, 0.7477], ["O", 0.6461, 0.8143, 0.6234], ["O", 0.2444, 0.2463, 0.8654], ["O", 0.0103, 0.4858, 0.6284], ["O", 0.4882, 0.9255, 0.7779], ["O", 0.8839, 0.2118, 0.7946], ["Ge", 0.3187, 0.3109, 0.6457], ["O", 0.9261, 0.53, 0.9077], ["O", 0.1697, 0.8317, 0.9617], ["In", 0.3167, 0.0074, 0.9394], ["O", 0.6646, 0.6333, 0.7959], ["O", 0.3059, 0.8336, 0.7286], ["Ge", 0.964, 0.1364, 0.6524], ["O", 0.9013, 0.9022, 0.7193], ["O", 0.6724, 0.3371, 0.9597], ["O", 0.0182, 0.8274, 0.6762], ["O", 0.7707, 0.2133, 0.8507], ["O", 0.1559, 0.2909, 0.6284], ["In", 0.5027, 0.827, 0.9418], ["Ge", 0.8956, 0.016, 0.7444], ["In", 0.8392, 0.3492, 0.6533], ["O", 0.9332, 0.4793, 0.6936], ["O", 0.1726, 0.5008, 0.7182], ["O", 0.9937, 0.2962, 0.6719], ["O", 0.4009, 0.2703, 0.6753], ["Ge", 0.8562, 0.8737, 0.8729], ["O", 0.4634, 0.2919, 0.8225], ["Ge", 0.3363, 0.9888, 0.7101], ["O", 0.6448, 0.5113, 0.9127], ["In", 0.1449, 0.9844, 0.8252], ["O", 0.9824, 0.9802, 0.6281], ["O", 0.3599, 0.1813, 0.9632], ["In", 0.8068, 0.5102, 0.7233], ["In", 0.8862, 0.3934, 0.8744], ["O", 0.1719, 0.3354, 0.9624], ["O", 0.3153, 0.4295, 0.8174], ["O", 0.7795, 0.6979, 0.8623], ["O", 0.9934, 0.5396, 0.9625], ["In", 0.0605, 0.7123, 0.7807], ["O", 0.8009, 0.9176, 0.7731], ["O", 0.673, 0.8239, 0.9614], ["In", 0.1793, 0.5014, 0.6514], ["O", 0.0834, 0.4318, 0.8588], ["O", 0.3115, 0.4427, 0.6689], ["Ge", 0.3664, 0.8344, 0.6508], ["O", 0.5203, 0.8621, 0.6704], ["In", 0.8583, 0.3639, 0.939], ["Ge", 0.665, 0.845, 0.6582], ["O", 0.986, 0.0188, 0.9612], ["O", 0.4241, 0.4782, 0.7222], ["O", 0.7151, 0.3434, 0.801], ["O", 0.8025, 0.0078, 0.671], ["O", 0.5553, 0.911, 0.9037], ["O", 0.4742, 0.4576, 0.6295], ["O", 0.8374, 0.1218, 0.7277], ["Ge", 0.3934, 0.8795, 0.8099], ["O", 0.68, 0.7248, 0.6778]]}, "structure_after_r2scan": {"lattice_angstrom": [[9.567, 5.524, 0.0], [-9.567, 5.524, 0.0], [0.0, 0.0, 47.653]], "sites_fractional": [["Ga", 0.0018, 0.4992, 0.5895], ["Ga", 0.1667, 0.8332, 0.5878], ["Ga", 0.9973, 0.9965, 0.5879], ["Ga", 0.1625, 0.3254, 0.5883], ["Ga", 0.3358, 0.6697, 0.5884], ["Ga", 0.3319, 0.1636, 0.5879], ["Ga", 0.4987, 0.4947, 0.5912], ["Ga", 0.6664, 0.8298, 0.5863], ["Ga", 0.497, 0.9957, 0.5886], ["Ga", 0.6666, 0.3308, 0.5893], ["Ga", 0.8327, 0.6641, 0.5891], ["Ga", 0.8355, 0.1637, 0.5886], ["N", 0.1665, 0.6658, 0.5754], ["N", 0.333, 0.999, 0.5746], ["N", 0.1644, 0.1621, 0.5747], ["N", 0.3312, 0.4972, 0.577], ["N", 0.5001, 0.8329, 0.5744], ["N", 0.5004, 0.3309, 0.5754], ["N", 0.6637, 0.6588, 0.5755], ["N", 0.8334, 0.9979, 0.5745], ["N", 0.6668, 0.1625, 0.5762], ["N", 0.8342, 0.4975, 0.5761], ["N", 0.9985, 0.8316, 0.5746], ["N", 0.001, 0.3324, 0.5751], ["Ga", 0.1663, 0.6663, 0.5345], ["Ga", 0.3334, 0.0001, 0.5341], ["Ga", 0.1664, 0.166, 0.534], ["Ga", 0.3335, 0.4997, 0.5352], ["Ga", 0.4996, 0.8336, 0.5339], ["Ga", 0.5005, 0.3336, 0.5347], ["Ga", 0.6661, 0.6644, 0.5346], ["Ga", 0.8337, 0.0002, 0.5339], ["Ga", 0.6666, 0.1661, 0.5349], ["Ga", 0.8336, 0.4997, 0.5349], ["Ga", 0.9997, 0.8331, 0.5341], ["Ga", 0.0004, 0.3336, 0.5344], ["N", 0.0, 0.5, 0.5209], ["N", 0.1667, 0.8333, 0.5209], ["N", 0.0, 0.0, 0.5209], ["N", 0.1667, 0.3333, 0.5209], ["N", 0.3333, 0.6667, 0.5209], ["N", 0.3333, 0.1667, 0.5209], ["N", 0.5, 0.5, 0.5209], ["N", 0.6667, 0.8333, 0.5209], ["N", 0.5, 0.0, 0.5209], ["N", 0.6667, 0.3333, 0.5209], ["N", 0.8333, 0.6667, 0.5209], ["N", 0.8333, 0.1667, 0.5209], ["Ga", 0.0, 0.5, 0.4798], ["Ga", 0.1667, 0.8333, 0.4798], ["Ga", 0.0, 0.0, 0.4798], ["Ga", 0.1667, 0.3333, 0.4798], ["Ga", 0.3333, 0.6667, 0.4798], ["Ga", 0.3333, 0.1667, 0.4798], ["Ga", 0.5, 0.5, 0.4798], ["Ga", 0.6667, 0.8333, 0.4798], ["Ga", 0.5, 0.0, 0.4798], ["Ga", 0.6667, 0.3333, 0.4798], ["Ga", 0.8333, 0.6667, 0.4798], ["Ga", 0.8333, 0.1667, 0.4798], ["N", 0.1667, 0.6667, 0.4664], ["N", 0.3333, 1.0, 0.4664], ["N", 0.1667, 0.1667, 0.4664], ["N", 0.3333, 0.5, 0.4664], ["N", 0.5, 0.8333, 0.4664], ["N", 0.5, 0.3333, 0.4664], ["N", 0.6667, 0.6667, 0.4664], ["N", 0.8333, 1.0, 0.4664], ["N", 0.6667, 0.1667, 0.4664], ["N", 0.8333, 0.5, 0.4664], ["N", 0.0, 0.8333, 0.4664], ["N", 1.0, 0.3333, 0.4664], ["Ga", 0.1667, 0.6667, 0.4253], ["Ga", 0.3333, 1.0, 0.4253], ["Ga", 0.1667, 0.1667, 0.4253], ["Ga", 0.3333, 0.5, 0.4253], ["Ga", 0.5, 0.8333, 0.4253], ["Ga", 0.5, 0.3333, 0.4253], ["Ga", 0.6667, 0.6667, 0.4253], ["Ga", 0.8333, 1.0, 0.4253], ["Ga", 0.6667, 0.1667, 0.4253], ["Ga", 0.8333, 0.5, 0.4253], ["Ga", 0.0, 0.8333, 0.4253], ["Ga", 1.0, 0.3333, 0.4253], ["N", 0.0, 0.5, 0.4119], ["N", 0.1667, 0.8333, 0.4119], ["N", 0.0, 0.0, 0.4119], ["N", 0.1667, 0.3333, 0.4119], ["N", 0.3333, 0.6667, 0.4119], ["N", 0.3333, 0.1667, 0.4119], ["N", 0.5, 0.5, 0.4119], ["N", 0.6667, 0.8333, 0.4119], ["N", 0.5, 0.0, 0.4119], ["N", 0.6667, 0.3333, 0.4119], ["N", 0.8333, 0.6667, 0.4119], ["N", 0.8333, 0.1667, 0.4119], ["Ga", 0.0, 0.5, 0.3708], ["Ga", 0.1667, 0.8333, 0.3708], ["Ga", 0.0, 0.0, 0.3708], ["Ga", 0.1667, 0.3333, 0.3708], ["Ga", 0.3333, 0.6667, 0.3708], ["Ga", 0.3333, 0.1667, 0.3708], ["Ga", 0.5, 0.5, 0.3708], ["Ga", 0.6667, 0.8333, 0.3708], ["Ga", 0.5, 0.0, 0.3708], ["Ga", 0.6667, 0.3333, 0.3708], ["Ga", 0.8333, 0.6667, 0.3708], ["Ga", 0.8333, 0.1667, 0.3708], ["N", 0.1667, 0.6667, 0.3573], ["N", 0.3333, 1.0, 0.3573], ["N", 0.1667, 0.1667, 0.3573], ["N", 0.3333, 0.5, 0.3573], ["N", 0.5, 0.8333, 0.3573], ["N", 0.5, 0.3333, 0.3573], ["N", 0.6667, 0.6667, 0.3573], ["N", 0.8333, 1.0, 0.3573], ["N", 0.6667, 0.1667, 0.3573], ["N", 0.8333, 0.5, 0.3573], ["N", 0.0, 0.8333, 0.3573], ["N", 1.0, 0.3333, 0.3573], ["H", 0.3333, 1.0, 0.3359], ["H", 0.1667, 0.1667, 0.3359], ["H", 0.3333, 0.5, 0.3359], ["H", 0.5, 0.8333, 0.3359], ["H", 0.6667, 0.6667, 0.3359], ["H", 0.6667, 0.1667, 0.3359], ["H", 0.8333, 0.5, 0.3359], ["H", 0.0, 0.8333, 0.3359], ["H", 1.0, 0.3333, 0.3359], ["Ga", 0.0012, 0.5082, 0.9994], ["Ga", 0.1679, 0.8349, 1.0], ["Ga", 0.0024, 0.0037, 0.0006], ["Ga", 0.1634, 0.334, 0.0021], ["Ga", 0.3327, 0.6666, 0.0019], ["Ga", 0.3375, 0.1715, 0.0007], ["Ga", 0.4992, 0.4989, 0.0007], ["Ga", 0.6691, 0.8346, 0.0014], ["Ga", 0.4986, 0.0029, 0.9993], ["Ga", 0.6684, 0.3369, 0.9984], ["Ga", 0.8374, 0.6742, 0.9981], ["Ga", 0.8391, 0.1728, 0.0003], ["N", 0.1696, 0.6701, 0.014], ["N", 0.334, 0.0022, 0.0138], ["N", 0.1677, 0.1689, 0.0136], ["N", 0.3334, 0.5003, 0.0141], ["N", 0.5017, 0.8354, 0.0128], ["N", 0.5042, 0.3371, 0.0139], ["N", 0.6673, 0.6667, 0.0128], ["N", 0.8344, 0.0028, 0.0137], ["N", 0.6682, 0.1685, 0.0123], ["N", 0.8323, 0.506, 0.0129], ["N", 0.0021, 0.8377, 0.0135], ["N", 0.0021, 0.3416, 0.0145], ["Ga", 0.1663, 0.6668, 0.0546], ["Ga", 0.3332, 0.9999, 0.0544], ["Ga", 0.1669, 0.1665, 0.0546], ["Ga", 0.3334, 0.4998, 0.055], ["Ga", 0.5003, 0.8342, 0.0544], ["Ga", 0.5013, 0.3338, 0.0545], ["Ga", 0.6674, 0.6661, 0.0542], ["Ga", 0.8338, 0.0009, 0.0546], ["Ga", 0.6667, 0.1672, 0.0537], ["Ga", 0.8328, 0.5009, 0.0538], ["Ga", 0.0001, 0.8335, 0.0543], ["Ga", 0.0002, 0.3351, 0.0548], ["N", 0.0, 0.5, 0.0679], ["N", 0.1667, 0.8333, 0.0679], ["N", 0.0, 0.0, 0.0679], ["N", 0.1667, 0.3333, 0.0679], ["N", 0.3333, 0.6667, 0.0679], ["N", 0.3333, 0.1667, 0.0679], ["N", 0.5, 0.5, 0.0679], ["N", 0.6667, 0.8333, 0.0679], ["N", 0.5, 0.0, 0.0679], ["N", 0.6667, 0.3333, 0.0679], ["N", 0.8333, 0.6667, 0.0679], ["N", 0.8333, 0.1667, 0.0679], ["Ga", 0.0, 0.5, 0.109], ["Ga", 0.1667, 0.8333, 0.109], ["Ga", 0.0, 0.0, 0.109], ["Ga", 0.1667, 0.3333, 0.109], ["Ga", 0.3333, 0.6667, 0.109], ["Ga", 0.3333, 0.1667, 0.109], ["Ga", 0.5, 0.5, 0.109], ["Ga", 0.6667, 0.8333, 0.109], ["Ga", 0.5, 0.0, 0.109], ["Ga", 0.6667, 0.3333, 0.109], ["Ga", 0.8333, 0.6667, 0.109], ["Ga", 0.8333, 0.1667, 0.109], ["N", 0.1667, 0.6667, 0.1224], ["N", 0.3333, 1.0, 0.1224], ["N", 0.1667, 0.1667, 0.1224], ["N", 0.3333, 0.5, 0.1224], ["N", 0.5, 0.8333, 0.1224], ["N", 0.5, 0.3333, 0.1224], ["N", 0.6667, 0.6667, 0.1224], ["N", 0.8333, 1.0, 0.1224], ["N", 0.6667, 0.1667, 0.1224], ["N", 0.8333, 0.5, 0.1224], ["N", 0.0, 0.8333, 0.1224], ["N", 1.0, 0.3333, 0.1224], ["Ga", 0.1667, 0.6667, 0.1635], ["Ga", 0.3333, 1.0, 0.1635], ["Ga", 0.1667, 0.1667, 0.1635], ["Ga", 0.3333, 0.5, 0.1635], ["Ga", 0.5, 0.8333, 0.1635], ["Ga", 0.5, 0.3333, 0.1635], ["Ga", 0.6667, 0.6667, 0.1635], ["Ga", 0.8333, 1.0, 0.1635], ["Ga", 0.6667, 0.1667, 0.1635], ["Ga", 0.8333, 0.5, 0.1635], ["Ga", 0.0, 0.8333, 0.1635], ["Ga", 1.0, 0.3333, 0.1635], ["N", 0.0, 0.5, 0.1769], ["N", 0.1667, 0.8333, 0.1769], ["N", 0.0, 0.0, 0.1769], ["N", 0.1667, 0.3333, 0.1769], ["N", 0.3333, 0.6667, 0.1769], ["N", 0.3333, 0.1667, 0.1769], ["N", 0.5, 0.5, 0.1769], ["N", 0.6667, 0.8333, 0.1769], ["N", 0.5, 0.0, 0.1769], ["N", 0.6667, 0.3333, 0.1769], ["N", 0.8333, 0.6667, 0.1769], ["N", 0.8333, 0.1667, 0.1769], ["Ga", 0.0, 0.5, 0.218], ["Ga", 0.1667, 0.8333, 0.218], ["Ga", 0.0, 0.0, 0.218], ["Ga", 0.1667, 0.3333, 0.218], ["Ga", 0.3333, 0.6667, 0.218], ["Ga", 0.3333, 0.1667, 0.218], ["Ga", 0.5, 0.5, 0.218], ["Ga", 0.6667, 0.8333, 0.218], ["Ga", 0.5, 0.0, 0.218], ["Ga", 0.6667, 0.3333, 0.218], ["Ga", 0.8333, 0.6667, 0.218], ["Ga", 0.8333, 0.1667, 0.218], ["N", 0.1667, 0.6667, 0.2314], ["N", 0.3333, 1.0, 0.2314], ["N", 0.1667, 0.1667, 0.2314], ["N", 0.3333, 0.5, 0.2314], ["N", 0.5, 0.8333, 0.2314], ["N", 0.5, 0.3333, 0.2314], ["N", 0.6667, 0.6667, 0.2314], ["N", 0.8333, 1.0, 0.2314], ["N", 0.6667, 0.1667, 0.2314], ["N", 0.8333, 0.5, 0.2314], ["N", 0.0, 0.8333, 0.2314], ["N", 1.0, 0.3333, 0.2314], ["H", 0.3333, 1.0, 0.2528], ["H", 0.1667, 0.1667, 0.2528], ["H", 0.3333, 0.5, 0.2528], ["H", 0.5, 0.8333, 0.2528], ["H", 0.6667, 0.6667, 0.2528], ["H", 0.6667, 0.1667, 0.2528], ["H", 0.8333, 0.5, 0.2528], ["H", 0.0, 0.8333, 0.2528], ["H", 1.0, 0.3333, 0.2528], ["O", 0.8642, 0.1712, 0.6268], ["O", 0.8534, 0.8201, 0.9097], ["O", 0.3279, 0.1706, 0.6266], ["Ge", 0.0044, 0.8327, 0.6393], ["O", 0.827, 0.0294, 0.9265], ["O", 0.8702, 0.38, 0.7485], ["O", 0.1324, 0.1384, 0.8056], ["O", 0.6437, 0.4481, 0.6956], ["In", 0.1891, 0.5063, 0.8187], ["O", 0.1966, 0.0137, 0.7169], ["O", 0.5013, 0.4938, 0.8634], ["O", 0.0326, 0.9726, 0.8649], ["Ge", 0.8617, 0.3501, 0.7849], ["O", 0.1191, 0.1645, 0.9133], ["In", 0.1212, 0.6658, 0.7077], ["In", 0.7681, 0.0613, 0.8248], ["O", 0.675, 0.2004, 0.6772], ["O", 0.3454, 0.6459, 0.9621], ["O", 0.0187, 0.5136, 0.7975], ["O", 0.806, 0.8979, 0.8284], ["O", 0.5883, 0.8806, 0.7264], ["O", 0.4653, 0.4758, 0.9617], ["O", 0.0898, 0.121, 0.6753], ["O", 0.3806, 0.1643, 0.9073], ["O", 0.2361, 0.8782, 0.8014], ["In", 0.9708, 0.3297, 0.7159], ["O", 0.8591, 0.6824, 0.6274], ["Ge", 0.0488, 0.9757, 0.6965], ["O", 0.538, 0.0102, 0.8292], ["O", 0.3725, 0.2771, 0.7661], ["O", 0.8604, 0.7343, 0.96], ["Ge", 0.8026, 0.799, 0.7991], ["O", 0.4738, 0.9761, 0.9607], ["O", 0.2885, 0.0349, 0.8569], ["O", 0.3342, 0.6895, 0.627], ["O", 0.1957, 0.3938, 0.7695], ["O", 0.4633, 0.9852, 0.6271], ["In", 0.4758, 0.3175, 0.7248], ["Ge", 0.7213, 0.0508, 0.9004], ["O", 0.9685, 0.8088, 0.8016], ["Ge", 0.6646, 0.5316, 0.877], ["O", 0.7141, 0.4164, 0.8619], ["O", 0.2319, 0.6984, 0.6719], ["Ge", 0.2977, 0.5029, 0.7414], ["O", 0.3654, 0.661, 0.7597], ["In", 0.5097, 0.3358, 0.9348], ["O", 0.6701, 0.3204, 0.6278], ["In", 0.1654, 0.3521, 0.8886], ["O", 0.1588, 0.8459, 0.6263], ["Ge", 0.8354, 0.8722, 0.9433], ["O", 0.8873, 0.2135, 0.9633], ["O", 0.3368, 0.7125, 0.8227], ["In", 0.5251, 0.5249, 0.6781], ["O", 0.4896, 0.1321, 0.7241], ["Ge", 0.2101, 0.068, 0.8872], ["O", 0.0016, 0.6819, 0.7397], ["O", 0.7347, 0.2137, 0.9049], ["In", 0.6658, 0.0413, 0.6991], ["Ge", 0.0016, 0.1809, 0.9384], ["O", 0.3616, 0.9741, 0.6746], ["O", 0.154, 0.9111, 0.9098], ["In", 0.5741, 0.423, 0.7897], ["O", 0.3294, 0.5038, 0.9126], ["Ge", 0.2027, 0.2361, 0.7759], ["In", 0.0073, 0.7087, 0.9324], ["In", 0.6002, 0.2228, 0.8386], ["O", 0.7875, 0.9952, 0.8721], ["Ge", 0.3194, 0.4823, 0.9478], ["O", 0.0815, 0.1433, 0.7483], ["O", 0.6458, 0.4455, 0.7508], ["In", 0.4987, 0.1742, 0.6525], ["Ge", 0.3778, 0.3573, 0.8431], ["O", 0.0042, 0.3176, 0.9163], ["Ge", 0.4497, 0.8321, 0.7478], ["O", 0.6515, 0.807, 0.6233], ["O", 0.2448, 0.2447, 0.8661], ["O", 0.0114, 0.4876, 0.6283], ["O", 0.4875, 0.9305, 0.7779], ["O", 0.8794, 0.207, 0.7932], ["Ge", 0.3169, 0.3094, 0.6459], ["O", 0.9267, 0.5315, 0.9074], ["O", 0.1684, 0.8322, 0.9618], ["In", 0.3164, 0.0064, 0.9394], ["O", 0.6643, 0.6341, 0.7976], ["O", 0.3068, 0.8385, 0.7288], ["Ge", 0.97, 0.1416, 0.6517], ["O", 0.9074, 0.9091, 0.7195], ["O", 0.6713, 0.3374, 0.9597], ["O", 0.0191, 0.8298, 0.6762], ["O", 0.7792, 0.2172, 0.8496], ["O", 0.153, 0.2875, 0.6284], ["In", 0.5004, 0.8238, 0.9416], ["Ge", 0.9029, 0.0214, 0.7451], ["In", 0.8399, 0.3507, 0.6533], ["O", 0.933, 0.4838, 0.6933], ["O", 0.1686, 0.5043, 0.7196], ["O", 0.9939, 0.2976, 0.672], ["O", 0.4011, 0.2718, 0.6754], ["Ge", 0.8531, 0.8728, 0.8729], ["O", 0.4641, 0.287, 0.8236], ["Ge", 0.3409, 0.9955, 0.7105], ["O", 0.6444, 0.5102, 0.9129], ["In", 0.1416, 0.9804, 0.8257], ["O", 0.9841, 0.9814, 0.6279], ["O", 0.359, 0.1803, 0.9631], ["In", 0.8061, 0.5129, 0.7236], ["In", 0.8909, 0.3931, 0.8744], ["O", 0.1679, 0.3366, 0.9623], ["O", 0.317, 0.4219, 0.8172], ["O", 0.7792, 0.6974, 0.8622], ["O", 0.9916, 0.5389, 0.9623], ["In", 0.0623, 0.7105, 0.7811], ["O", 0.8035, 0.9166, 0.7729], ["O", 0.6718, 0.8249, 0.9614], ["In", 0.1804, 0.5052, 0.6516], ["O", 0.0876, 0.4327, 0.858], ["O", 0.3097, 0.4429, 0.6686], ["Ge", 0.3714, 0.8371, 0.6509], ["O", 0.5279, 0.8644, 0.6694], ["In", 0.8554, 0.3643, 0.9386], ["Ge", 0.6711, 0.8432, 0.6577], ["O", 0.9834, 0.0204, 0.9613], ["O", 0.4142, 0.4749, 0.7226], ["O", 0.713, 0.3404, 0.8007], ["O", 0.8093, 0.0069, 0.6702], ["O", 0.5505, 0.9116, 0.9039], ["O", 0.4706, 0.4572, 0.6293], ["O", 0.8425, 0.1232, 0.7275], ["Ge", 0.395, 0.8774, 0.8102], ["O", 0.6802, 0.723, 0.6785]]}, "definitions": "The barrier for holes is the channel's valence edge less the insulator's, and that for electrons is the insulator's conduction edge less the channel's. By our own rule, the glass's valence edge passes over one filled level for every 20 anions, which in oxides usually puts it 0.2 to 0.7 eV under the highest, and with nitrogen can put it further. Its conduction edge passes over up to as many empty levels that are spread over fewer than ten atoms.", "run_times": ["r²SCAN and HSE06 on the channel's crystal (4 atoms): 11 s on 16 vCPUs (Intel Xeon).", "melt, quench and vibrations of the glass with PET-MAD, 6 runs (110 atoms): 1,617 to 2,341 s each on 4 vCPUs (AMD EPYC).", "r²SCAN relaxation of the glass in the DFT code, 6 runs (110 atoms): 145 to 661 s each on 16 vCPUs (AMD EPYC).", "levels of the glass in the DFT code, once with HSE06 and twice with dielectric-dependent PBE0, 6 runs (110 atoms): 272 to 592 s each on 16 vCPUs (AMD EPYC, Intel Xeon).", "melt and quench of the insulator on the channel with PET-MAD, 10 runs (298 atoms): 800 to 2,537 s each on 16 vCPUs (AMD EPYC, Intel Xeon).", "r²SCAN relaxation of the stack in the DFT code, 10 runs (388 atoms): 312 to 782 s each on 16 vCPUs (AMD EPYC, Intel Xeon)."]}